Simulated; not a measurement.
{"formula": "Pd6PtBi2", "space_group": "C2/m", "property": "orbital make-up of the electronic states", "method": {"name": "r²SCAN, with Löwdin's projections of the states", "program": "our DFT code", "known_error": "In our tests on 61 crystals, our DFT code and VASP agreed within 0.05 eV on a centre and 1 point on a share nine times in ten, but another choice of orbitals often changes a share by 10 to 60% of itself, and typically moves a centre by 0.1 eV, or by 0.3 for an early metal's d and 0.7 for a metal's p."}, "notes": ["Our DFT code projects the states on free atoms' orbitals, made orthogonal by Löwdin's method, and our own script averages over energy, so counts and shares are approximate.", "A shell's centre is the mean energy of the middle 80% of its filled states, over all its element's atoms, and its marks are the means around their 10% and 90% points. Its count includes its share of the bonds, so a formally empty shell has one too.", "Energies are from the Fermi level, and states are counted down to −12 eV, or −17 for Bi 6s and Bi 6p. A shell may have gaps between its marks, so its centre is a mean and needn't be a level. Weight in a distant band can pull a mark far out, and the centre too.", "Densities of states are of both spins, and are converged to about 5%, except beside narrow peaks and in dips. Those at the Fermi level are averaged over about 0.1 eV, so beside a steep edge they take in its tail.", "The rest of the states lies in shells that aren't named, such as most elements' outer s, or in no orbital, as between the atoms. Most metals' empty p shells aren't projected on, so their neighbours' counts and shares take in part of that weight.", "These states are calculated without spin–orbit coupling, which would split Bi 6p and Pt 5d."], "values": {"filled_shells": {"Pd 4d": {"electrons_per_atom": 9.4, "centre_eV": -2.54, "lower_mark_eV": -4.5, "upper_mark_eV": -0.8}, "Pt 5d": {"electrons_per_atom": 9.2, "centre_eV": -2.54, "lower_mark_eV": -4.7, "upper_mark_eV": -0.6}, "Bi 6s": {"electrons_per_atom": 1.7, "centre_eV": -11.13, "lower_mark_eV": -12.3, "upper_mark_eV": -2.1}, "Bi 6p": {"electrons_per_atom": 3.0, "centre_eV": -4.37, "lower_mark_eV": -6.1, "upper_mark_eV": -1.1}}, "states_at_the_fermi_level_per_eV_per_atom": 0.55, "mean_states_per_eV_per_atom_in_ranges_from_the_fermi_level": {"−1.5 to 0 eV": 1.36, "−0.3 to 0 eV": 0.75, "0 to 0.3 eV": 0.4, "0 to 1.5 eV": 0.36}, "shares_at_the_fermi_level_percent": {"Pd 4d": 52, "Bi 6p": 15, "Pt 5d": 10, "Bi 6s": 6, "the rest": 16}, "states_at_the_fermi_level_per_eV_per_atom_of_its_element": {"Pd 4d": 0.43, "Pt 5d": 0.5, "Bi 6s": 0.16, "Bi 6p": 0.37}}, "structure": {"cell": {"a": 8.866, "b": 4.196, "c": 8.581, "beta": 105.67}, "sites": [["Pd", "4i", -0.0001, 0, 0.3358], ["Pd", "4i", 0.3329, 0, 0.1083], ["Pd", "4i", 0.3395, 0, 0.4486], ["Pt", "2a", 0, 0, 0], ["Bi", "4i", 0.3297, 0, 0.7699]], "relaxed_in": "r²SCAN", "starting_structure": "a calculated one from the Alexandria database"}, "ground_state": {"method": "r²SCAN", "program": "our DFT code", "energy_above_hull_meV_per_atom": 32, "magnetic_order": "none"}, "notes_on_the_results": {"notes": ["Within 1.5 eV of the Fermi level the density of states, per eV and atom and averaged over about 0.1 eV, is highest (2.19) at −1.40 eV. Within 1.5 eV of the Fermi level it is lowest (0.32) at +0.50 eV."]}, "run_times": {"this_property": ["Our DFT code, r²SCAN single point with density of states (9 atoms, 500 k-points, 2,312-point k-mesh for the density of states): 45 s on 16 vCPUs (AMD EPYC)."]}}